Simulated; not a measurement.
{"material": "amorphous Sn₆₀In₂₀W₂₀ oxide", "nominal_atomic_percent": {"In": 6.45, "O": 67.74, "Sn": 19.35, "W": 6.45}, "how_its_cells_were_made": "The learned potential PET-MAD-S 1.6 cooled 6 melts of about 99 atoms (starting temperature 3300 to 3600 K) at 73 to 79 K/ps, with its pressure corrected to DFT's, to 45% of their starting temperature, and then to 300 K in a few ps. VASP, in r²SCAN+rVV10 without spin, then relaxed each glass's atoms and volume at 0 K. Springs kept the hot anions from pairing. So fast a quench leaves more disorder than a real glass has, and the composition may really crystallise or unmix.", "cell": "Number 5 of 6. One cell's values scatter about the glass's.", "atoms_in_the_cell": {"In": 6, "O": 68, "Sn": 19, "W": 7}, "structure": {"method": "A learned potential's quench, last relaxed in r²SCAN+rVV10 by our DFT code.", "cubic_cell_side_angstrom": 10.902, "positions_angstrom": {"In": [[8.54, 6.96, 3.46], [8.12, 0.74, 5.68], [5.77, 1.59, 8.45], [9.72, 2.06, 8.65], [9.93, 4.6, 0.65], [4.25, 4.16, 9.43]], "O": [[3.32, 5.18, 0.29], [6.98, 10.61, 4.2], [2.85, 3.05, 5.48], [3.95, 5.6, 6.24], [0.33, 6.22, 0.57], [8.78, 0.45, 7.73], [2.8, 10.41, 5.69], [3.87, 0.86, 7.56], [9.6, 8.82, 9.7], [0.43, 0.37, 9.77], [10.78, 10.45, 1.75], [5.6, 3.49, 4.42], [4.18, 2.93, 2.31], [10.58, 8.5, 7.16], [6.11, 5.25, 9.43], [7.59, 2.76, 9.11], [8.92, 0.87, 10.59], [9.46, 3.79, 7.41], [3.47, 8.36, 10.75], [1.54, 7.29, 8.87], [4.45, 9.16, 3.83], [1.5, 9.67, 3.73], [5.32, 9.69, 6.33], [10.56, 2.99, 10.38], [2.36, 7.1, 2.05], [6.11, 4.63, 1.58], [0.6, 1.73, 7.42], [6.78, 1.31, 1.97], [4.98, 3.34, 7.6], [1.37, 6.68, 4.61], [2.03, 10.11, 8.17], [7.7, 5.04, 3.86], [5.49, 7.2, 0.56], [9.47, 6.26, 5.38], [3.26, 0.7, 10.25], [7.86, 9.02, 7.36], [8.57, 5.22, 10.12], [6.86, 8.23, 2.96], [3.64, 6.08, 8.8], [8.49, 9.53, 1.07], [1.59, 2.3, 1.29], [1.29, 5.37, 7.07], [3.04, 8.13, 6.78], [7.17, 4.56, 6.42], [10.39, 1.8, 2.63], [0.12, 3.57, 5.1], [4.62, 9.41, 8.8], [3.23, 0.08, 2.1], [2.18, 4.7, 2.93], [8.31, 3.3, 1.31], [6.31, 1.36, 6.46], [10.63, 4.81, 2.74], [4.41, 0.95, 4.34], [8.58, 6.65, 1.31], [1.55, 1.27, 3.98], [6.88, 8.45, 9.85], [4.73, 6.08, 3.6], [0.9, 8.66, 0.11], [5.48, 9.97, 1.03], [10.49, 7.65, 2.75], [8.63, 6.5, 7.86], [9.86, 10.82, 4.69], [8.34, 2.55, 4.53], [5.22, 2.51, 10.55], [8.49, 8.49, 4.99], [2.4, 3.2, 8.64], [6.55, 0.25, 9.81], [6.4, 7.12, 5.83]], "Sn": [[4.66, 2.34, 5.82], [8.09, 10.02, 9.17], [9.04, 4.27, 5.44], [2.06, 1.19, 8.79], [7.11, 3.24, 2.98], [7.25, 1.99, 0.09], [9.96, 8.18, 0.8], [0.59, 9.08, 9.03], [2.13, 6.89, 10.82], [7.75, 4.69, 8.34], [3.55, 1.72, 0.95], [6.32, 8.78, 4.82], [7.1, 10.15, 2.25], [4.12, 4.92, 2.16], [10.75, 1.3, 0.6], [6.97, 5.92, 0.25], [5.78, 5.4, 5.13], [1.38, 3.41, 6.72], [0.96, 3.12, 3.23]], "W": [[2.77, 6.41, 7.3], [1.01, 6.36, 2.98], [5.21, 8.82, 10.58], [3.77, 9.85, 7.19], [3.33, 10.52, 3.85], [9.01, 7.77, 6.68], [0.23, 0.05, 3.48]]}}, "density": {"method": "The volume that VASP's r²SCAN+rVV10 gave after the learned potential's quench.", "known_error": "It was 4% from the measured density (root mean square) in 45 oxide glasses and dense films.", "g_per_cm3": 6.82}, "thermal_conductivity": {"method": "Calculated by the harmonic theory of Allen and Feldman, in r²SCAN+rVV10 without spin, by our plane-wave PAW DFT code. That relaxed the cell's atoms again at its volume, to 0.003 eV/Å, and found its force constants by perturbation theory, at 500 eV and Γ. They were interpolated to 4×4×4 wavevectors, with the long-ranged forces of the Born charges. A mode's diffusivity sums its couplings to the others by the heat flux, and we gave that sum's delta function a Gaussian's standard deviation of 1.1 meV, which is four spacings of the lower half of the modes. The modes have Bose–Einstein statistics, and the structure is frozen at every temperature. Anharmonicity, the long free paths of sound waves, any electrons' heat and a film's interfaces are left out.", "known_error": "It usually reads low, and it failed its check on films. For about 55 bulk oxide glasses at room temperature, it gave a median 0.8 of the measured value, and 0.65 to 1.1 for eight in ten. About a quarter of those were measured as diffusivities, which we multiplied by our own heat capacities. For 19 oxide and nitride films the median was 0.8 too, but that range was 0.5 to 1.6, and it predicted the changes between one laboratory's films no better than assuming none. In–Zn and In–Ga–Zn oxides read 0.45 to 0.75, and no oxide of Hf or Zr could be checked. Other temperatures are nearly unchecked, and the cold values can be much lower still, as Si₃N₄'s was at 100 K.", "at_300_k_w_per_m_k": 0.694, "along_x_y_and_z_at_300_k_w_per_m_k": [0.683, 0.633, 0.765], "by_temperature_w_per_m_k": {"100 K": 0.386, "150 K": 0.508, "200 K": 0.592, "250 K": 0.651, "300 K": 0.694, "400 K": 0.746, "500 K": 0.776, "600 K": 0.794}}, "dielectric_response": {"method": "Perturbation theory in r²SCAN+rVV10 by our DFT code, on a shifted 2×2×2 mesh, with the ions' part from the harmonic modes at Γ. One soft mode can dominate that part in a cell.", "known_error": "These weren't themselves checked against measurements. In 356 oxide cells both constants were a median 2% above those of a method in VASP, whose static constant erred by about 25% against measured oxides. That one was 1.6 to 1.8 times too high for five of nine films with much La or Zr, and only 0.4 to 0.6 of the four highest measured constants, those of Nb₂O₅, SrTa₂O₆, LaLuO₃ and a bismuth borate.", "electronic_dielectric_constant": 4.37, "static_dielectric_constant": 18.7, "mean_born_charges_e": {"In": 3.44, "O": -2.11, "Sn": 4.26, "W": 6.02}}, "run_times": ["r²SCAN+rVV10 relaxation, perturbation theory with a field and Allen–Feldman sums in our DFT code (100 atoms): 593 s on 16 vCPUs (AMD EPYC)."]}